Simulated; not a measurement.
{"formula": "Hf6CoGa2", "space_group": "P-62m", "property": "pair of antisites", "of": {"defect": "Co and Ga on each other's sites", "charge": 0}, "method": {"name": "r²SCAN supercell, relaxed in a fixed cell", "program": "dft", "known_error": "It wasn't checked against measurement; in our tests larger cells changed it by up to 0.52 eV, and may change it by more where the two atoms aren't neighbours or leave their sites."}, "notes": ["Two nearby atoms of unlike elements, from among Co, Ga and Hf, were exchanged in a ferromagnetic supercell of 54 atoms that repeats every 10.2 Å, and all atoms were relaxed in the fixed cell.", "An element's sites are numbered in the order in which the structure lists them.", "The values leave out spin–orbit coupling.", "The remaining notes are on the crystal's structure and ground state.", "r²SCAN puts the magnetic metals Cr, Fe and Co too low in energy beside many of their compounds, so one that has been made can seem unstable, most of all where that element is among its competing phases."], "caution": "The crystal's structure or ground state is in some doubt; see the notes after the results.", "values": {"energy_to_exchange_two_nearby_atoms_eV": 1.17}, "structure": {"cell": {"a": 7.724, "c": 3.323}, "sites": [["Hf", "3f", 0.4011, 0, 0], ["Hf", "3g", 0.7514, 0, 0.5], ["Co", "1a", 0, 0, 0], ["Ga", "2d", "1/3", "2/3", 0.5]], "relaxed_in": "r²SCAN", "starting_structure": "a calculated one from the Materials Project"}, "ground_state": {"method": "r²SCAN", "program": "dft", "energy_above_hull_meV_per_atom": 11, "magnetic_order": "ferromagnetic", "kind_of_order_is_decided_in_this_method": false}, "notes_on_the_results": {"notes": ["The cheapest pair is Co–Ga (4.76 Å), whose exchange takes 1.17 eV.", "The mean distance to the atoms that were nearest to each site goes from 2.54 to 2.70 Å with Ga on Co's site (6 Hf) and from 2.91 to 2.89 Å with Co on Ga's site (9 Hf, which end at 2.65 to 3.10 Å). The distances that shorten by 0.4 Å or more, to under 3.6 Å, are 1 Hf–Hf from 4.08 to 3.60 Å and 1 Co–Ga from 3.32 to 2.63 Å.", "The exchanged atoms' moments: Co +1.3 μB, against +0.0 on its own site. Each is counted in a sphere whose size follows the atom's shortest bond, so part of a change can come from that. It has a net moment of 0.60 μB.", "A learned potential (PET-OMat) gave DFT its first guesses, and found no other low minimum by pushing the atoms around this pair, leaving aside any in which it goes back. Also relaxed: Ga–Hf2 (2.96 Å), 0.19 eV higher; Ga–Hf1 (2.88 Å), 0.46 eV higher; Co–Hf2 (2.54 Å), 1.16 eV higher. That comparison is only on the relaxation's coarser k-points. A further pair was relaxed only with that potential, which puts Co–Hf1 (3.10 Å) higher, though it can misrank them.", "The remaining notes are on the crystal's structure and ground state.", "The magnetic order is undecided, since the lowest states are too close to rank with confidence. DFT often gives a metal weak moments that the real one lacks, so this one's may not be real.", "The moments vanish in a run with spin–orbit coupling, so the magnetic order that is given may exist only without it."]}, "run_times": {"this_property": ["The learned potential PET-OMat, relaxations of a supercell with an antisite pair (54 atoms, 5 defect positions): 66 s on 16 vCPUs (AMD EPYC).", "r²SCAN relaxation in a fixed cell, 8 runs (54 atoms, 3×3×3 k-mesh, spin-polarised): from 8.2 min (7 steps) to 22 min (14 steps) on 16 vCPUs (AMD EPYC), summing to 98 min.", "r²SCAN single point, 4 runs (spin-polarised): from 4.0 min (9 atoms, 1,050 k-points) to 6.8 min (54 atoms, 3×3×3 k-mesh) on 16 vCPUs (AMD EPYC), summing to 20 min.", "r²SCAN single point, 2 runs (9 atoms, 162 k-points, spin-polarised): 54 to 75 s each on 4 vCPUs (AMD EPYC).", "r²SCAN single point (54 atoms, 175 k-points, spin-polarised): 33 min on 32 vCPUs (Intel Xeon).", "Together these used 50 vCPU-hours.", "Its runs, timed or not, include those on the perfect crystal."]}}